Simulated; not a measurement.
{"formula": "Cu2NiInS4", "space_group": "I-42m", "property": "electric field gradients and quadrupole couplings", "method": {"name": "r²SCAN", "program": "our DFT code", "known_error": "In our tests on 74 crystals, none a known magnet or with a U, 83 quadrupole couplings lay typically 10% from the measured ones, but small ones can be far off, and in four salts with nearly degenerate d orbitals Fe's Mössbauer splittings were mostly 1.6 to 3 times too large."}, "notes": ["The gradients are for atoms at rest. Vzz is the tensor's principal value of largest size. A coupling is the size of eQVzz/h, for the isotope's tabulated quadrupole moment Q (Stone, IAEA, INDC(NDS)-0833, 2021).", "Spin–orbit coupling is left out, which can move the gradients at and beside In. In our tests it moved some heavy elements' by next to nothing, and Bi's in Bi₂Se₃ by over half.", "The gradient at Ni is less sure than the known error says. In our repeats of gradients over 0.3 × 10²¹ V/m² that passed our other checks, our DFT code's and VASP's sizes differed by over a quarter at 17 of 48 sites of Ni and 12 of 44 of Ir, against 4% of all others.", "The gradients are those of the magnetic state, whose order, uneven filling of the orbitals or slight distortion can give a site a gradient or an asymmetry that the structure's symmetry forbids. Where it makes a site's atoms differ, the largest is given. An NQR line leaves out the hyperfine field of that order, which would split it.", "The remaining notes are on the crystal's structure and ground state.", "Without a U, r²SCAN can turn an insulating sulfide or selenide with moments into a metal, as r²SCAN did GaV₄S₈ in our tests, though most such metals had no gap in HSE06 either.", "r²SCAN can give a metal moments that are too large, or that the real one lacks, and can choose the wrong order."], "caution": "Some of these results are doubtful; see the notes after them.", "values": {"sites": {"Cu": {"Vzz_1e21_V_per_m2": -0.79, "asymmetry": 0.0, "Vzz_axis": "along c", "isotope": "63Cu", "quadrupole_coupling_size_MHz": 4.21, "highest_NQR_line_MHz": 2.1}, "Ni": {"Vzz_1e21_V_per_m2": 1.5, "asymmetry": 0.0, "isotope": "61Ni", "quadrupole_coupling_size_MHz": 5.88, "highest_NQR_line_MHz": 2.94}, "In": {"Vzz_1e21_V_per_m2": 2.81, "asymmetry": 0.0, "isotope": "115In", "quadrupole_coupling_size_MHz": 52.5, "highest_NQR_line_MHz": 8.74}, "S": {"Vzz_1e21_V_per_m2": 4.15, "asymmetry": 0.87, "isotope": "33S", "quadrupole_coupling_size_MHz": 6.96, "highest_NQR_line_MHz": 3.89}}}, "structure": {"cell": {"a": 5.369, "c": 10.554}, "sites": [["Cu", "4d", 0, 0.5, 0.25], ["Ni", "2a", 0, 0, 0], ["In", "2b", 0, 0, 0.5], ["S", "8i", 0.2281, 0.2281, 0.1321]], "relaxed_in": "r²SCAN", "starting_structure": "a calculated one from the Alexandria database"}, "ground_state": {"method": "r²SCAN", "program": "our DFT code", "energy_above_hull_meV_per_atom": 23, "magnetic_order": "antiferromagnetic"}, "notes_on_the_results": {"notes": ["By Löwdin's projections, Cu's d orbitals hold 9.68 electrons, and dxy + dx²−y² − (dxz + dyz)/2 − dz² is −0.04, with z along the axis of Vzz. These counts move charge from anions to cations, so they compare only between sites with like neighbours, and to about 0.03 electron. A positive imbalance makes Vzz more positive, but uneven p orbitals, which aren't counted, often outweigh it.", "At Ni, In and S, a coarser mesh of k-points may change the gradient by up to a quarter, or by 0.04 × 10²¹ V/m² where it is small.", "Where the asymmetry is near 1, Vzz's sign and axis say little.", "The remaining notes are on the crystal's structure and ground state.", "The Ni ions lie on a symmetry axis and, by a rough count from the net moment, may have their d level partly filled. Uniform strains that split it led to no clearly lower state, but no run started from a Jahn–Teller distortion that alternates from ion to ion. So r²SCAN could have missed a gap that needs such a distortion, or an order of the orbitals or charges."]}, "run_times": {"this_property": ["Our DFT code, r²SCAN single point with electric field gradients, 2 runs (16 atoms, spin-polarised): 26 s (294 k-points) and 46 s (576 k-points) on 16 vCPUs (AMD EPYC).", "Our DFT code, r²SCAN single point (16 atoms, 294 k-points, spin-polarised): 32 s on 16 vCPUs (AMD EPYC).", "Together these used 28 vCPU-minutes."]}}